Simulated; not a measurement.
{"series": "Crystals of M(C11H11N2)(acac) (C11H11N2 is Cc1cc(C)c(-c2ccccn2)[n-]1; acac is CC(=O)C=C(C)[O-])", "what_changes": "the metal M, or the crystal's form", "about": "These values are gathered from the members' own records, and the series may have further members that aren't given here. A pair of members is compared in the methods that have both. The methods disagree on it if two put it in opposite orders, each by more than any stated margin, and it's otherwise too close to tell if one is within that margin. Signs are counted likewise. A percentage is null where the mean size is within the margin. Agreement between methods doesn't show that they're right.", "quantities": [{"quantity": "the static energy of sublimation, in kJ/mol", "methods_and_checks": ["Plane-wave PAW DFT in VASP 6.6.1, at 520 eV, without spin–orbit coupling. rev-vdW-DF2 relaxed the crystal, with its cell and in its starting symmetry unless a mode at Γ proved clearly unstable, and the free molecule. r²SCAN-D4, r²SCAN+rVV10 and, in all but the dearest crystals, PBE0-D4 are single points on those structures. The compound is taken to stay this crystal and to evaporate whole: melting, other crystal forms, the loss of a ligand and decomposition weren't calculated, so a value doesn't show that it can be sublimed. In a check against measurements, rev-vdW-DF2 met our marks for enthalpies and temperatures, but missed our mark for changes between like compounds. They're mostly halides, carbonyls, cyclopentadienyls and β-diketonates, with no amide or alkoxide. Some vibrations, single points and gases' shapes were redone after its first scores. On 69 measured crystals the enthalpy's mean error was 13% in rev-vdW-DF2, 13% in r²SCAN-D4, 19% in r²SCAN+rVV10 and 11% in PBE0-D4, with biases of +8%, +3%, +17% and +3%. Part of that is the measurements', as two of one compound differ by 13% on average, in the 39 that have several. In rev-vdW-DF2 the change between 92 like pairs was off by 14 kJ/mol (81% of its mean size), with the right sign in 40 of the 53 changes of 10 kJ/mol or more. On 29, the kelvins at which a measured pressure is reached were off by 8%, 12%, 8% and 12%, in that order of methods, and the pressures by a mean 1.0, 1.6, 1.0 and 1.7 powers of ten. For the 16 metal-organics, hypothetical packings included, log10 of the calculated pressure over the measured one averaged +1.2, +1.9, +0.1 and +2.4, and 9 M(acac)3's entropies of sublimation were 12 to 20% too high, which r²SCAN+rVV10's high enthalpies offset. Hypothetical packings were off by 24% in 25 enthalpies and 15% in 6 temperatures, in rev-vdW-DF2. The worst temperature, ZrBr4's, was off by -44%."], "members": [{"member": "Pd(C11H11N2)(acac) in P2_1/c, COD 7104236", "rev-vdW-DF2": 146.6, "r²SCAN-D4": 143.1, "r²SCAN+rVV10": 156.2, "PBE0-D4": 140.8}, {"member": "Pt(C11H11N2)(acac) in P2_1/c, hypothetical, packed as its analogue in COD 7104236", "rev-vdW-DF2": 148.5, "r²SCAN-D4": 143.6, "r²SCAN+rVV10": 157.4, "PBE0-D4": 143.2}], "agreement": {"margin": 2.0, "all methods": {"on_each_member's_sign": {"agree": 2, "disagree": 0}, "on_each_pair's_order": {"agree": 0, "disagree": 0, "too_close_to_tell": 1}}, "r²SCAN-D4 against rev-vdW-DF2": {"on_each_member's_sign": {"agree": 2, "disagree": 0}, "on_each_pair's_order": {"agree": 0, "disagree": 0, "too_close_to_tell": 1}, "mean_difference": -4.2, "mean_absolute_difference_as_percent_of_the_mean_size": 2.8, "mean_absolute_difference_in_changes_between_members_as_percent_of_their_mean_size": null}, "r²SCAN+rVV10 against rev-vdW-DF2": {"on_each_member's_sign": {"agree": 2, "disagree": 0}, "on_each_pair's_order": {"agree": 0, "disagree": 0, "too_close_to_tell": 1}, "mean_difference": 9.25, "mean_absolute_difference_as_percent_of_the_mean_size": 6.3, "mean_absolute_difference_in_changes_between_members_as_percent_of_their_mean_size": null}, "PBE0-D4 against rev-vdW-DF2": {"on_each_member's_sign": {"agree": 2, "disagree": 0}, "on_each_pair's_order": {"agree": 0, "disagree": 0, "too_close_to_tell": 1}, "mean_difference": -5.55, "mean_absolute_difference_as_percent_of_the_mean_size": 3.8, "mean_absolute_difference_in_changes_between_members_as_percent_of_their_mean_size": null}}}]}